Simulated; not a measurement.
{"formula": "CuNiCo4S8", "space_group": "F-43m", "property": "relaxed structure and formation energy", "method": {"name": "r²SCAN", "program": "dft", "known_error": "On magnetic metals in our tests, it missed measured formation enthalpies by 0.08 eV per atom and volumes by 2% on average. Its competing phases and elements may have used any of our builds. Put on one zero, their energies agreed within 0.13 meV per atom in nine of ten, but about one magnetic run in fifty ended in another state."}, "notes": ["A learned potential took the relaxation's first steps, and DFT finished it. No distortion of lower symmetry was looked for, except any that an order of spins or orbitals brings, so the crystal may be unstable against one.", "The hull is built from a list of measured and predicted phases of these elements, in the same method. Most of those were relaxed by a learned potential and then loosely by DFT, which in a few left the potential's cell as it was.", "In our tests the cohesive energies of 22 transition metals missed by 0.4 eV per atom on average, and a compound carries its elements' errors in proportion.", "The states at the Fermi level are averaged over about 0.1 eV.", "A label such as S1 counts that element's sites, in the structure's order.", "Our list of phases has no other structure of this formula, so none was compared.", "The relaxed crystal is itself among the listed phases, one from the Materials Project.", "Without a U, r²SCAN can turn an insulating sulfide or selenide with moments into a metal, as r²SCAN did GaV₄S₈ in our tests, though most such metals had no gap in HSE06 either."], "caution": "Some of these results are doubtful; see the notes after them.", "values": {"formation_energy_eV_per_atom": -0.526, "energy_above_hull_meV_per_atom": 2, "cohesive_energy_eV_per_atom": 4.17, "band_gap_eV": 0.0, "states_at_fermi_level_per_eV_per_atom": 0.42, "unenhanced_sommerfeld_coefficient_mJ_per_K2_per_mol_of_atoms": 0.99, "density_g_per_cm3": 4.93, "volume_Å3_per_atom": 14.77, "magnetic_order": "antiferromagnetic", "kind_of_order_is_decided_in_this_method": true, "net_moment_μB_per_formula_unit": 0.0, "dimensions_of_bonding": 3, "is_polar": false, "nearest_neighbours_Å": {"Ni–S": 2.19, "Co–S": 2.23, "Cu–S": 2.23}, "neighbours": {"Cu": "4 S at 2.23 Å [CuS₄ tetrahedron]", "Ni": "4 S at 2.19 Å [NiS₄ tetrahedron]", "Co": "6 S (3 at 2.23 and 3 at 2.27 Å) [CoS₆ octahedron, angles 84 to 95°]", "S1": "1 Ni at 2.19 Å and 3 Co at 2.27 Å", "S2": "1 Cu at 2.23 Å and 3 Co at 2.23 Å"}, "shortest_distances_of_other_pairs_Å": {"Co–Co": 3.3, "Cu–Co": 3.89, "Ni–Co": 3.89}, "lowest_mixture_of_other_formulas": [{"formula": "CuCo2S4", "space_group": "Fd-3m", "share_of_atoms": 0.5, "formation_energy_eV_per_atom": -0.516, "structure_is_from": "the Materials Project"}, {"formula": "NiCo2S4", "space_group": "Fd-3m", "share_of_atoms": 0.5, "formation_energy_eV_per_atom": -0.539, "structure_is_from": "the Materials Project"}], "energy_above_that_mixture_meV_per_atom": 2}, "structure": {"cell": {"a": 9.388}, "sites": [["Cu", "4a", 0, 0, 0], ["Ni", "4c", 0.25, 0.25, 0.25], ["Co", "16e", 0.6257, 0.6257, 0.6257], ["S", "16e", 0.3849, 0.3849, 0.3849], ["S", "16e", 0.8629, 0.8629, 0.8629]], "relaxed_in": "r²SCAN", "before_relaxation": {"source": "a calculated one from the Materials Project", "space_group": "F-43m", "cell": {"a": 9.396}, "sites": [["Cu", "4a", 0, 0, 0], ["Ni", "4c", 0.25, 0.25, 0.25], ["Co", "16e", 0.6252, 0.6252, 0.6252], ["S", "16e", 0.3846, 0.3846, 0.3846], ["S", "16e", 0.8624, 0.8624, 0.8624]]}}, "notes_on_the_results": {"notes": ["Through its 4 S, Cu shares corners with 12 Co. Through its 4 S, Ni shares corners with 12 Co. Through its 6 S, Co shares edges with 6 Co, and corners with 3 Cu and 3 Ni.", "The formation energy is relative to fcc Cu, ferromagnetic fcc Ni, ferromagnetic fcc Co (lower in r²SCAN than its usual form) and orthorhombic S₈.", "Only some starts reach its moments, and DFT often gives such a metal moments that the real one lacks, so this one's may not be real."]}, "run_times": {"relaxation_and_ground_state": ["The learned potential PET-OMat, first guess at the structure, which DFT may not use (14 atoms): 8 s on 4 vCPUs (AMD EPYC).", "r²SCAN single point, 13 runs (14 atoms): from 7 s (6×6×6 k-mesh, light settings) to 49 s (432 k-points, spin-polarised) on 4 vCPUs (AMD EPYC), summing to 5.3 min.", "r²SCAN single point, 20 runs (spin-polarised): from 10 s (28 atoms, 49 k-points, light settings) to 89 s (28 atoms, 216 k-points) on 16 vCPUs (AMD EPYC), summing to 13 min.", "r²SCAN relaxation (14 atoms, 6×6×6 k-mesh, 5 steps): 21 s on 4 vCPUs (AMD EPYC).", "r²SCAN relaxation, 4 runs (spin-polarised): from 18 s (14 atoms, 6×6×6 k-mesh, 5 steps) to 1.7 min (28 atoms, 108 k-points, 7 steps) on 16 vCPUs (AMD EPYC), summing to 3.1 min.", "r²SCAN single point with band energies (28 atoms, 256 k-points, bands at 68 k-points, spin-polarised): 90 s on 16 vCPUs (AMD EPYC).", "Together these used 5.1 vCPU-hours."]}}